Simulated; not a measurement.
{"formula": "V4Mn3Ga", "space_group": "Pmmm", "property": "magnetocrystalline anisotropy and orbital moments", "method": {"name": "r²SCAN with spin–orbit coupling, in the projected form, by second variation, summed by tetrahedra", "program": "dft", "known_error": "On 20 ferromagnetic metals in our tests, given their measured structures and orders, it had the measured easy direction for 16 and the anisotropy constant within a factor of two for 10, but another order can reverse its sign. r²SCAN has no unique form for spins that can tilt. On 60 random magnets with small cells, in the DFT code but with smearing, older PAW data and coarser k-meshes, the spin–orbit part in its multicollinear form, which we trust less, differed from the projected form's by a median of 21%, and had the other sign for 6. In the projected form, second variation came within 10% of self-consistent runs for 56 of the 58 of those that had both."}, "notes": ["The anisotropy is for 0 K, and includes the dipolar energy. We haven't tested the orbital moments against measurements.", "The remaining notes are on the crystal's structure and ground state.", "r²SCAN can give a metal moments that are too large, or that the real one lacks, and can choose the wrong order.", "r²SCAN's large moments on V made several metals' volumes over 5% too large in our tests."], "caution": "Some of these results are doubtful; see the notes after them.", "structure": {"cell": {"a": 3.042, "b": 4.253, "c": 8.48}, "sites": [["V", "1a", 0, 0, 0], ["V", "1c", 0, 0, 0.5], ["V", "2r", 0, 0.5, 0.2438], ["Mn", "1f", 0.5, 0.5, 0], ["Mn", "2s", 0.5, 0, 0.2502], ["Ga", "1h", 0.5, 0.5, 0.5]], "relaxed_in": "r²SCAN", "starting_structure": "a calculated one from the Alexandria database"}, "values": {"anisotropy_constant_MJ_per_m3": 0.0004, "anisotropy_energy_meV_per_magnetic_atom": 0.0, "hard_axis": "a", "direction_is_clear_of_the_k_point_error": false, "spin_magnetisation_T": 0.11, "orbital_moments_μB": {"spins along c": {"V1": -0.027, "V2": -0.033, "V3": -0.029, "Mn1": 0.01, "Mn2": 0.01}, "spins along b": {"V1": -0.026, "V2": -0.03, "V3": -0.029, "Mn1": 0.01, "Mn2": 0.01}}}, "ground_state": {"method": "r²SCAN", "program": "dft", "energy_above_hull_meV_per_atom": 60, "magnetic_order": "ferrimagnetic"}, "notes_on_the_results": {"notes": ["In the calculated order, spins are opposed in all of the Mn1–V3 pairs at 2.57 Å and in all of the Mn2–V2 pairs at 2.61 Å. An element's sites are numbered as they come in the structure. The real crystal's pattern can be another.", "Spin–orbit coupling is added to the collinear state by second variation. In r²SCAN the spin moments within atomic spheres are V1 2.09, V2 1.86, V3 1.99, Mn1 −2.75, Mn2 −2.88 μB. The magnetic atoms are taken to be those of V1, V2, V3, Mn1 and Mn2.", "The easiest direction comes out as c. Spins along b cost 0.0000 meV per magnetic atom more, and along a, the hardest, 0.0097. The barrier between the first two is K = 0.0004 MJ/m³, to within about 0.0093 from the k-points and how they are summed. K is too near its error, so which direction is easier isn't settled.", "In meV per magnetic atom, the energy along b less that along c is made of +0.0004 from spin–orbit coupling in second variation with smearing, +0.0015 from removing the smearing and −0.0018 from the dipolar fields between the atoms (without a sample's shape). Half the change in each element's spin–orbit energy is V +0.0047, Mn −0.0037, Ga −0.0007. That splits what two elements cause together equally between them, and would add up to the first part if second order were exact. The shares leave out what removing the smearing adds, so they are at best a rough guide to which element causes the anisotropy.", "Orbital moments are means over a site's atoms, projected on orthogonalised (Löwdin) atomic orbitals, in second variation, and positive where parallel to the atom's spin.", "The anisotropy field 2|K|/M would be 0.0088 T and the hardness 0.20, but no field, magnetic hardness or energy product is given as a value, since K's sign isn't settled.", "The elements' parts nearly cancel, so second variation may be far off a self-consistent result.", "The dipolar part is summed over the spin density of the run without spin–orbit coupling. It leaves out each atom's field on itself, taking an atom to be all the points that lie nearest to it. With touching spheres as the atoms, it would be −0.0019 meV per magnetic atom, in place of −0.0018.", "In its projected form, r²SCAN sees the spin density only along the direction that is being tested, so a tilt of the spins away from that direction has no exchange field.", "The finest k-mesh has 3,920 points. The directions' energies are summed on it by tetrahedra, which have no smearing but converge more slowly with the k-mesh. The density, the spin and orbital moments and the elements' shares have a Gaussian smearing of 0.1 eV. The PAW data and the cutoff, of 528 eV, are the defaults of the DFT code."]}, "run_times": {"this_property": ["r²SCAN single point (8 atoms, 490 k-points, spin-polarised): 26 s on 4 vCPUs (Intel Xeon).", "NumPy and SciPy, dipolar sum over the spin density: 4 s on 4 vCPUs (Intel Xeon).", "r²SCAN single point with force-theorem magnetic anisotropy, continued from the converged state (8 atoms, 490 k-points, 3,920-point k-mesh for the non-self-consistent bands, spin-polarised): 4.3 min on 4 vCPUs (Intel Xeon).", "Together these used 19 vCPU-minutes."]}}